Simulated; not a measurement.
{"formula": "Ru2ZrSi", "space_group": "Fm-3m", "property": "Seebeck coefficient against doping and temperature", "of": {"carriers": "electrons"}, "method": {"name": "Boltzmann equation at a constant relaxation time, on HSE06's bands with spin–orbit coupling, as our own script fitted them to its levels and r²SCAN's", "program": "The DFT code and BoltzTraP2 26.3.1", "known_error": "In our tests on 16 doped crystals with gaps under 1 eV in r²SCAN, it missed 66 measured coefficients by 20 μV/K in the median, and nine in ten by under 70."}, "notes": ["BoltzTraP2 interpolated the bands from 202 k-points that symmetry leaves distinct, and misses further points near the edges by about 1 meV.", "In an intermetallic compound of a transition metal, HSE06 can make the gap far too wide.", "Each mass is that of one parabolic band with as many electrons and the same conductivity or Seebeck coefficient. Those are of the electrons alone, and count the undoped crystal's own among them.", "While one sign of carrier conducts, the coefficient depends on how the relaxation time changes with energy, and not on its length. The second set of values has scattering in proportion to the density of states, which in doped crystals missed measurements by more, nearly always falling short, and sometimes had the wrong sign.", "Doping only moves the Fermi level in the static crystal's bands, which is crude at 10²¹ per cm³. Phonon drag and polarons are left out, and whether the crystal can be so doped or so heated isn't calculated.", "The remaining notes are on the crystal's structure and ground state.", "In an intermetallic compound, boride, carbide or silicide of a transition metal, the gap in r²SCAN can be too wide as well as too narrow."], "caution": "Some of these results are doubtful; see the notes after them.", "structure": {"cell": {"a": 6.176}, "sites": [["Ru", "8c", 0.25, 0.25, 0.25], ["Zr", "4a", 0, 0, 0], ["Si", "4b", 0.5, 0.5, 0.5]], "relaxed_in": "r²SCAN", "starting_structure": "a calculated one from the Materials Project"}, "values": {"net_doping_per_cm3": [1e+18, 1e+19, 1e+20, 1e+21], "seebeck_coefficient_microvolt_per_K": {"300 K": [-687, -489, -293, -114], "600 K": [-761, -565, -368, -175], "900 K": [-63, -582, -409, -215]}, "seebeck_coefficient_with_scattering_by_density_of_states_microvolt_per_K": {"300 K": [-640, -442, -250, -90], "600 K": [-609, -526, -330, -142], "900 K": [510, -37, -362, -177]}, "conductivity_over_relaxation_time_1e18_per_ohm_m_s": {"300 K": [0.032, 0.32, 3.2, 31], "600 K": [0.029, 0.29, 2.9, 28], "900 K": [0.071, 0.27, 2.6, 25]}, "undoped_seebeck_coefficient_microvolt_per_K": {"600 K": 430, "900 K": 297}, "undoped_seebeck_coefficient_with_scattering_by_density_of_states_microvolt_per_K": {"600 K": 713, "900 K": 472}, "undoped_conductivity_over_relaxation_time_1e18_per_ohm_m_s": {"600 K": 0.0029, "900 K": 0.091}, "undoped_carriers_of_each_sign_per_cm3": {"600 K": 1.9e+16, "900 K": 6.4e+17}, "fermi_level_above_the_conduction_band_bottom_eV": {"300 K": [-0.14, -0.08, -0.02, 0.07], "600 K": [-0.34, -0.22, -0.1, 0.04], "900 K": [-0.54, -0.38, -0.2, 0.0]}, "conductivity_mass_in_electron_masses": {"300 K": [0.87, 0.87, 0.88, 0.92], "600 K": [0.96, 0.96, 0.96, 1.0], "900 K": [1.1, 1.1, 1.1, 1.1]}, "seebeck_mass_in_electron_masses": {"300 K": [4.5, 4.5, 4.5, 4.2], "600 K": [4.1, 4.1, 4.0, 3.9], "900 K": [3.8, 3.8, 3.7, 3.6]}, "highest_power_factor_over_relaxation_time_1e10_W_per_m_K2_s": {"300 K": 43, "600 K": 86, "900 K": 110}, "doping_at_that_power_factor_per_cm3": {"300 K": 6e+20, "600 K": 1e+21, "900 K": 1e+21}, "seebeck_coefficient_at_that_power_factor_microvolt_per_K": {"300 K": -150, "600 K": -175, "900 K": -215}, "gap_of_these_bands_eV": 0.89}, "ground_state": {"method": "r²SCAN", "program": "dft", "energy_above_hull_meV_per_atom": 0, "magnetic_order": "none"}, "notes_on_the_results": {"notes": ["The bands are r²SCAN's, corrected by a fit to HSE06's own levels at 58 k-points. Near the edges the fit misses a point that is left out of it by about 5 meV, on average.", "The bands have a gap of 0.89 eV, against a gap of 0.37 eV in r²SCAN with spin–orbit coupling.", "Within 0.3 eV of their bottom, the conduction bands have minima at X (3 valleys), at Γ (one valley, 0.07 eV higher) and at X (3 valleys, 0.18 eV higher). Valleys with a barrier of under 15 meV between them count as one.", "The undoped crystal's own electrons and holes change the coefficient by 10 μV/K or more up to 10¹⁹ per cm³ at 900 K, and the second set's often at heavier doping and lower temperature too. Those values hang on the gap, and on giving electrons and holes the same relaxation time.", "The undoped values hang on the gap, and the coefficient above all on the assumption that electrons and holes have the same relaxation time. At 600 K they hold only for a perfect crystal, since a real one's defects can outnumber so few carriers. At 600 K the coefficient can be tens of μV/K off, since the sums count no state over 18 kT from the Fermi level. At 300 K the gap is too wide for the sums to give them.", "The highest power factor is sought among the dopings of 10¹⁷ to 10²¹ per cm³ that give the coefficient the carriers' own sign, and leave the Fermi level within 0.5 eV of the gap. At 600 and 900 K it is still rising at one of those limits."]}, "run_times": {"this_property": ["r²SCAN+SOC single point with band energies, 7 runs (4 atoms, 7×7×7 k-mesh): from 7 s (bands at 35 k-points) to 11 s (bands at 71 k-points) on 4 vCPUs (AMD EPYC), summing to 61 s.", "Gaussian-process model of a hybrid's correction to the bands, 3 runs: 1 s each on 4 vCPUs, summing to 3 s.", "HSE06+SOC single point with band energies, 2 runs (4 atoms, 5×5×5 k-mesh, light settings): 21 s (bands at 20 k-points) and 23 s (bands at 28 k-points) on 16 vCPUs (AMD EPYC).", "BoltzTraP2, band interpolation and Boltzmann transport (4 atoms, 7 bands, 202 irreducible k-points): 17 s on 4 vCPUs (Intel Xeon).", "BoltzTraP2, band interpolation and search for valleys (4 atoms, 7 bands, 202 irreducible k-points): 23 s on 4 vCPUs (Intel Xeon).", "Together these used 19 vCPU-minutes."]}}